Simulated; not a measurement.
{"formula": "C36H36N2O3Zn", "space_group": "C2", "property": "orbital make-up of the electronic states", "method": {"name": "r²SCAN+rVV10, with Löwdin's projections of the states", "program": "our DFT code", "known_error": "In our tests on 61 crystals, our DFT code and VASP agreed within 0.05 eV on a centre and 1 point on a share nine times in ten, but another choice of orbitals often changes a share by 10 to 60% of itself, and typically moves a centre by 0.1 eV, or by 0.3 for an early metal's d and 0.7 for a metal's p."}, "notes": ["Our DFT code projects the states on free atoms' orbitals, made orthogonal by Löwdin's method, and our own script averages over energy, so counts and shares are approximate.", "A shell's centre is the mean energy of the middle 80% of its filled states, over all its element's atoms, and its marks are the means around their 10% and 90% points. Its count includes its share of the bonds, so a formally empty shell has one too.", "What a shell has below the lowest energy that is counted, as in the 2s bands of N, O and F, is left out, so its count can be short.", "In our tests against measurement (in arXiv:1505.05245 and arXiv:2007.11150), r²SCAN put the d states of Zn and Cd 1.6 to 3.2 eV too high.", "Energies are from the valence-band top, and states are counted down to −12 eV, or −17 for Zn 3d. A shell may have gaps between its marks, so its centre is a mean and needn't be a level. Weight in a distant band can pull a mark far out, and the centre too.", "The shares of the highest filled and the lowest empty state are means over any states that are degenerate with them. Those within 0.3 eV can differ, since a flatter band nearby can outweigh that state.", "The rest of the states lies in shells that aren't named, such as most elements' outer s, or in no orbital, as between the atoms. Most metals' empty p shells aren't projected on, so their neighbours' counts and shares take in part of that weight.", "The remaining notes are on the crystal's structure and ground state.", "In a crystal of molecules, the gap in r²SCAN+rVV10 was typically 35 to 45% narrower than by G₀W₀ in our tests."], "structure": {"cell": {"a": 15.737, "b": 8.503, "c": 11.373, "beta": 105.4}, "sites": [["N", "4c", 0.116, -0.0019, 0.0359], ["H", "4c", 0.0032, 0.3464, 0.6653], ["H", "4c", 0.025, 0.6507, 0.6752], ["H", "4c", 0.017, 0.9343, 0.1977], ["H", "4c", 0.0273, 0.7619, 0.1145], ["H", "4c", 0.054, 0.9135, 0.6154], ["H", "4c", 0.085, 0.7787, 0.27], ["H", "4c", 0.0964, 0.8433, 0.496], ["H", "4c", 0.0985, 0.3026, 0.529], ["H", "4c", 0.1192, 0.6115, 0.6223], ["H", "4c", 0.0989, 0.3998, 0.2352], ["H", "4c", 0.1253, 0.3686, 0.039], ["H", "4c", 0.1359, 0.5211, 0.4426], ["H", "4c", 0.1471, 0.1184, 0.2659], ["H", "4c", 0.1856, 0.8151, 0.1452], ["H", "4c", 0.2157, 0.9616, 0.3392], ["H", "4c", 0.2187, 0.3952, 0.9037], ["H", "4c", 0.2283, 0.1843, 0.4905], ["H", "4c", 0.2476, 0.0806, 0.2297], ["Zn", "2a", 0, 0.0959, 0], ["C", "4c", 0.0459, 0.8241, 0.5446], ["C", "4c", 0.0521, 0.658, 0.5959], ["C", "4c", 0.0596, 0.2688, 0.692], ["C", "4c", 0.0628, 0.8435, 0.1847], ["C", "4c", 0.0739, 0.1932, 0.8081], ["C", "4c", 0.1129, 0.2453, 0.6173], ["C", "4c", 0.1428, 0.9136, 0.1528], ["C", "4c", 0.1486, 0.0908, 0.8485], ["C", "4c", 0.1593, 0.4666, 0.2692], ["C", "4c", 0.1712, 0.0098, 0.9664], ["C", "4c", 0.188, 0.1472, 0.6541], ["C", "4c", 0.1802, 0.5345, 0.3847], ["C", "4c", 0.1891, 0.4252, 0.071], ["C", "4c", 0.1917, 0.0252, 0.2532], ["C", "4c", 0.2061, 0.0734, 0.7707], ["C", "4c", 0.2143, 0.4854, 0.192], ["C", "4c", 0.2446, 0.1256, 0.5785], ["C", "4c", 0.242, 0.4399, 0.9954], ["O", "2b", 0, 0.5602, 0.5], ["O", "4c", 0.0175, 0.2263, 0.8687]], "relaxed_in": "r²SCAN+rVV10", "starting_structure": "a measured one from the Crystallography Open Database"}, "values": {"filled_shells": {"N 2p": {"electrons_per_atom": 3.8, "centre_eV": -4.38, "lower_mark_eV": -9.5, "upper_mark_eV": -0.4}, "H 1s": {"electrons_per_atom": 0.7, "centre_eV": -5.7, "lower_mark_eV": -10.0, "upper_mark_eV": -3.1}, "Zn 3d": {"electrons_per_atom": 9.9, "centre_eV": -5.09, "lower_mark_eV": -6.7, "upper_mark_eV": -3.2}, "C 2p": {"electrons_per_atom": 2.8, "centre_eV": -5.26, "lower_mark_eV": -9.6, "upper_mark_eV": -1.9}, "O 2p": {"electrons_per_atom": 4.7, "centre_eV": -3.97, "lower_mark_eV": -8.2, "upper_mark_eV": -0.9}}, "shares_within_0.3_eV_of_the_valence_band_top_percent": {"C 2p": 56, "N 2p": 24, "O 2p": 13, "Zn 3d": 3, "H 1s": 1, "the rest": 2}, "shares_within_0.3_eV_of_the_conduction_band_bottom_percent": {"C 2p": 79, "N 2p": 12, "O 2p": 6, "H 1s": 1, "the rest": 3}, "shares_of_the_highest_filled_state_percent": {"C 2p": 54, "N 2p": 24, "O 2p": 15, "Zn 3d": 3, "H 1s": 2, "the rest": 2}, "shares_of_the_lowest_empty_state_percent": {"C 2p": 79, "N 2p": 11, "O 2p": 6, "H 1s": 1, "the rest": 3}}, "ground_state": {"method": "r²SCAN+rVV10", "program": "our DFT code", "energy_above_hull_meV_per_atom": 146, "magnetic_order": "none"}, "run_times": {"this_property": ["Our DFT code, r²SCAN+rVV10 single point with density of states (78 atoms, 48 k-points, 320-point k-mesh for the density of states): 7.9 min on 16 vCPUs (Intel Xeon)."]}}